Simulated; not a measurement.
{"formula": "CrFe2As6", "space_group": "P2/m", "property": "orbital make-up of the electronic states", "method": {"name": "r²SCAN, with Löwdin's projections of the states", "program": "our DFT code", "known_error": "In our tests on 61 crystals, our DFT code and VASP agreed within 0.05 eV on a centre and 1 point on a share nine times in ten, but another choice of orbitals often changes a share by 10 to 60% of itself, and typically moves a centre by 0.1 eV, or by 0.3 for an early metal's d and 0.7 for a metal's p."}, "notes": ["Our DFT code projects the states on free atoms' orbitals, made orthogonal by Löwdin's method, and our own script averages over energy, so counts and shares are approximate.", "A shell's centre is the mean energy of the middle 80% of its filled states, over all its element's atoms, and its marks are the means around their 10% and 90% points. Its count includes its share of the bonds, so a formally empty shell has one too.", "Energies are from the Fermi level, and states are counted down to −12 eV, or −17 for Cr 3d, As 4s and As 4p. A shell may have gaps between its marks, so its centre is a mean and needn't be a level. Weight in a distant band can pull a mark far out, and the centre too.", "Densities of states are of both spins, and are converged to about 5%, except beside narrow peaks and in dips. Those at the Fermi level are averaged over about 0.1 eV, so beside a steep edge they take in its tail.", "The rest of the states lies in shells that aren't named, such as most elements' outer s, or in no orbital, as between the atoms. Most metals' empty p shells aren't projected on, so their neighbours' counts and shares take in part of that weight.", "The remaining notes are on the crystal's structure and ground state.", "r²SCAN puts the magnetic metals Cr, Fe and Co too low in energy beside many of their compounds, so one that has been made can seem unstable, most of all where that element is among its competing phases.", "r²SCAN can give a metal moments that are too large, or that the real one lacks, and can choose the wrong order."], "caution": "The crystal's structure or ground state is in some doubt; see the notes after the results.", "structure": {"cell": {"a": 5.324, "b": 2.953, "c": 18.356, "beta": 90.01}, "sites": [["Cr", "2m", 0.0001, 0, 0.6687], ["Fe", "1a", 0, 0, 0], ["Fe", "1h", 0.5, 0.5, 0.5], ["Fe", "2n", 0.4963, 0.5, 0.8377], ["As", "2m", 0.1799, 0, 0.1183], ["As", "2m", 0.1811, 0, 0.458], ["As", "2m", 0.18, 0, 0.7953], ["As", "2n", 0.3208, 0.5, 0.956], ["As", "2n", 0.3355, 0.5, 0.2834], ["As", "2n", 0.3368, 0.5, 0.6215]], "relaxed_in": "r²SCAN", "starting_structure": "a calculated one from the Materials Project"}, "values": {"filled_shells": {"Cr 3d": {"electrons_per_atom": 5.0, "centre_eV": -1.89, "lower_mark_eV": -4.9, "upper_mark_eV": -0.5}, "Fe 3d": {"electrons_per_atom": 7.0, "centre_eV": -1.74, "lower_mark_eV": -3.9, "upper_mark_eV": -0.5}, "As 4s": {"electrons_per_atom": 1.7, "centre_eV": -10.97, "lower_mark_eV": -13.4, "upper_mark_eV": -6.2}, "As 4p": {"electrons_per_atom": 3.4, "centre_eV": -3.44, "lower_mark_eV": -7.6, "upper_mark_eV": -1.1}}, "states_at_the_fermi_level_per_eV_per_atom": 0.27, "mean_states_per_eV_per_atom_in_ranges_from_the_fermi_level": {"−1.5 to 0 eV": 0.94, "−0.3 to 0 eV": 0.4, "0 to 0.3 eV": 0.12, "0 to 1.5 eV": 0.33}, "shares_at_the_fermi_level_percent": {"Cr 3d": 45, "As 4p": 27, "Fe 3d": 24, "As 4s": 1, "the rest": 2}, "states_at_the_fermi_level_per_eV_per_atom_of_its_element": {"Cr 3d": 1.12, "Fe 3d": 0.3, "As 4s": 0.006, "As 4p": 0.11}}, "ground_state": {"method": "r²SCAN", "program": "our DFT code", "energy_above_hull_meV_per_atom": 20, "magnetic_order": "antiferromagnetic"}, "notes_on_the_results": {"notes": ["Within 1.5 eV of the Fermi level the density of states, per eV and atom and averaged over about 0.1 eV, is highest (1.62) at the lower end of that range. Within 1.5 eV of the Fermi level it is lowest (0.099) at +0.20 eV.", "The remaining notes are on the crystal's structure and ground state.", "In its magnetic order, a distortion shifts atoms by up to 0.01 Å, which is averaged out in the structure that is given."]}, "run_times": {"this_property": ["Our DFT code, r²SCAN single point with density of states (36 atoms, 126 k-points, 572-point k-mesh for the density of states, spin-polarised): 37 min on 16 vCPUs (Intel Xeon)."]}}